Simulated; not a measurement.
{"formula": "Li2CrVSe4", "space_group": "P2/m", "property": "band gap", "method": {"name": "HSE06, without phonons or spin–orbit coupling", "program": "dft", "known_error": "In our tests on 44 magnetic insulators of 3d metals, HSE06 missed the measured gap, mostly an edge of absorption, by 0.7 eV on average, and was usually too wide."}, "notes": ["HSE06 can open a false gap in a magnetic chalcogenide, pnictide or intermetallic compound of V, Cr, Fe, Co or Ni that is really a metal, or make a real gap far too wide: in one of our tests three times the measured one.", "The remaining notes are on the crystal's structure and ground state.", "r²SCAN can give a metal moments that are too large, or that the real one lacks, and can choose the wrong order."], "caution": "The crystal's structure or ground state is in some doubt; see the notes after the results.", "values": {"band_gap_eV": 0.92, "gap_type": "direct", "valence_top_at": "Γ", "conduction_bottom_at": "Γ", "least_direct_gap_eV": 0.92}, "structure": {"cell": {"a": 6.438, "b": 3.673, "c": 6.67, "beta": 108.85}, "sites": [["Li", "1a", 0, 0, 0], ["Li", "1e", 0.5, 0.5, 0], ["Cr", "1f", 0, 0.5, 0.5], ["V", "1g", 0.5, 0, 0.5], ["Se", "2m", 0.2389, 0, 0.727], ["Se", "2n", 0.2542, 0.5, 0.2728]], "relaxed_in": "r²SCAN", "starting_structure": "a calculated one from the Alexandria database"}, "ground_state": {"method": "r²SCAN", "program": "dft", "energy_above_hull_meV_per_atom": 17, "band_gap_eV": 0.0, "magnetic_order": "ferromagnetic", "kind_of_order_is_decided_in_this_method": false}, "notes_on_the_results": {"notes": ["Both edges belong to the majority spin.", "The structure was relaxed as a metal's, since r²SCAN leaves it no gap.", "The remaining notes are on the crystal's structure and ground state.", "The magnetic order is undecided, since the lowest states are too close to rank with confidence.", "The ground state's bands, in r²SCAN, touch or overlap only slightly, and that functional can close a real gap."]}, "run_times": {"this_property": ["HSE06 single point with band energies, 5 runs (8 atoms, 96 k-points, spin-polarised): from 49 s (bands at 9 k-points) to 1.9 min (bands at 5 k-points) on 16 vCPUs (Intel Xeon), summing to 7.6 min.", "PBEsol+U single point, 6 runs (8 atoms, 16 k-points, spin-polarised): 4 to 9 s each on 4 vCPUs, summing to 37 s.", "PBEsol+U search for the lowest filling of the orbitals (8 atoms, 16 k-points, spin-polarised, light settings): 1.7 min on 4 vCPUs (Intel Xeon).", "Together these used 2.2 vCPU-hours."]}}